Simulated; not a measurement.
{"formula": "TmPdGe", "space_group": "Imm2", "property": "relaxed structure and formation energy", "method": {"name": "r²SCAN", "program": "our DFT code", "known_error": "On compounds of trivalent lanthanides with 4f in the core in our tests, it missed measured volumes by 1.5% and five formation enthalpies by 0.1 eV per atom on average. Its competing phases and elements may have used any of our builds. Put on one zero, their energies agreed within 0.13 meV per atom in nine of ten, but about one magnetic run in fifty ended in another state."}, "notes": ["A learned potential took the relaxation's first steps, and DFT finished it. No distortion of lower symmetry was looked for, except any that an order of spins or orbitals brings, so the crystal may be unstable against one.", "The hull is built from a list of measured and predicted phases of these elements, in the same method. Most of those were relaxed by a learned potential and then loosely by DFT, which in a few left the potential's cell as it was.", "The states at the Fermi level are averaged over about 0.1 eV.", "A label such as Tm1 counts that element's sites, in the structure's order.", "Tm is calculated as trivalent, with its 4f electrons held in the core, so their moment and levels are left out. Its PAW file is pslibrary's, regenerated with an added f projector that was set by agreement with VASP.", "Holding 4f in the core leaves false steps in formation energy from one lanthanide to the next. The energy above the hull mostly cancels these steps. A frozen 4f shell overstates the lanthanides' contraction."], "values": {"formation_energy_eV_per_atom": -1.055, "energy_above_hull_meV_per_atom": 0, "band_gap_eV": 0.0, "states_at_fermi_level_per_eV_per_atom": 0.34, "unenhanced_sommerfeld_coefficient_mJ_per_K2_per_mol_of_atoms": 0.8, "density_g_per_cm3": 10.29, "volume_Å3_per_atom": 18.72, "magnetic_order_without_4f_moments": "none", "dimensions_of_bonding": 3, "is_polar": true, "nearest_neighbours_Å": {"Pd–Ge": 2.52, "Tm–Pd": 2.91, "Tm–Ge": 2.94}, "neighbours": {"Tm1": "6 Ge (4 at 3.03 and 2 at 3.16 Å), 6 Pd (4 at 3.08 and 2 at 3.09 Å) and 2 Tm at 3.48 Å", "Tm2": "6 Ge (2 at 2.94 and 4 at 2.97 Å), 6 Pd (2 at 3.17 and 4 at 3.20 Å) and 2 Tm at 3.49 Å", "Tm3 and Tm4": "6 Pd at 2.91 to 3.17 Å, 6 Ge at 2.99 to 3.24 Å and 2 Tm at 3.47 to 3.49 Å", "Pd1": "4 Ge (2 at 2.54, 1 at 2.59 and 1 at 2.72 Å) and 6 Tm at 2.96 to 3.20 Å", "Pd2": "4 Ge (2 at 2.53, 1 at 2.56 and 1 at 2.88 Å) and 6 Tm at 3.00 to 3.17 Å", "Pd3": "3 Ge (2 at 2.52 and 1 at 2.54 Å), 6 Tm at 2.91 to 3.17 Å and 1 Pd at 3.00 Å", "Ge1": "3 Pd (2 at 2.52 and 1 at 2.59 Å), 1 Ge at 2.68 Å and 6 Tm at 2.97 to 3.16 Å", "Ge2": "4 Pd (2 at 2.53, 1 at 2.56 and 1 at 2.72 Å) and 6 Tm at 2.99 to 3.21 Å", "Ge3": "4 Pd (3 at 2.54 and 1 at 2.88 Å) and 6 Tm at 2.94 to 3.24 Å"}, "lowest_mixture_of_other_formulas": [{"formula": "Tm3Pd2Ge3", "space_group": "Cmcm", "share_of_atoms": 0.667, "formation_energy_eV_per_atom": -1.025, "structure_is_from": "Alexandria"}, {"formula": "TmPd2Ge", "space_group": "Pnma", "share_of_atoms": 0.333, "formation_energy_eV_per_atom": -0.953, "structure_is_from": "the Materials Project"}], "energy_above_that_mixture_meV_per_atom": -54}, "structure": {"cell": {"a": 4.339, "b": 20.608, "c": 7.537}, "sites": [["Tm", "2a", 0, 0, 0], ["Tm", "2b", 0, 0.5, 0.0813], ["Tm", "4d", 0, 0.1669, 0.0736], ["Tm", "4d", 0, 0.3331, 0.9986], ["Pd", "4d", 0, 0.1047, 0.7059], ["Pd", "4d", 0, 0.2676, 0.3647], ["Pd", "4d", 0, 0.4273, 0.7105], ["Ge", "4d", 0, 0.0651, 0.38], ["Ge", "4d", 0, 0.2368, 0.6936], ["Ge", "4d", 0, 0.4073, 0.3781]], "relaxed_in": "r²SCAN", "before_relaxation": {"source": "a calculated one from the Materials Project", "space_group": "Imm2", "cell": {"a": 4.334, "b": 20.613, "c": 7.548}, "sites": [["Tm", "2a", 0, 0, 0], ["Tm", "2b", 0, 0.5, 0.0822], ["Tm", "4d", 0, 0.1668, 0.0745], ["Tm", "4d", 0, 0.333, 0.9985], ["Pd", "4d", 0, 0.1051, 0.7062], ["Pd", "4d", 0, 0.268, 0.3649], ["Pd", "4d", 0, 0.4274, 0.7109], ["Ge", "4d", 0, 0.0652, 0.3811], ["Ge", "4d", 0, 0.2369, 0.6932], ["Ge", "4d", 0, 0.4072, 0.3789]]}}, "notes_on_the_results": {"notes": ["The formation energy is relative to hcp Tm (taken without spin, though weak 5d moments would lower that metal by about 25 meV per atom in r²SCAN with 4f frozen), fcc Pd (ferromagnetic in r²SCAN, unlike the real metal; the moments lower that metal by about 10 meV per Pd atom) and diamond Ge.", "Another structure of this formula, one built by analogy with a form of HoPdGe, in space group Pmmn, lies 2 meV per atom below the crystal, which counts as a tie, and has nearly the same volume.", "The relaxed crystal is itself among the listed phases, one from the Materials Project, and the Materials Project or the COD lists a sample in its space group.", "No lower state came from starting with parallel spins."]}, "run_times": {"relaxation_and_ground_state": ["The learned potential PET-OMat, first guess at the structure, which DFT may not use (18 atoms): 7 s on 4 vCPUs (Intel Xeon).", "Our DFT code, r²SCAN single point, 2 runs (18 atoms): 26 s (135 k-points, light settings) and 51 s (36 k-points, spin-polarised) on 4 vCPUs (AMD EPYC).", "Our DFT code, r²SCAN single point, 3 runs (18 atoms): from 20 s (135 k-points, spin-polarised, light settings) to 24 s (288 k-points) on 16 vCPUs (AMD EPYC), summing to 65 s.", "Our DFT code, r²SCAN relaxation (18 atoms, 135 k-points, 7 steps): 43 s on 16 vCPUs (AMD EPYC).", "Our DFT code, r²SCAN single point with band energies (18 atoms, 200 k-points, bands at 142 k-points): 45 s on 16 vCPUs (AMD EPYC).", "Together these used 46 vCPU-minutes."]}}